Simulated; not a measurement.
{"formula": "Ba2HfO4", "space_group": "Pbam", "property": "Bader charges", "method": {"name": "r²SCAN, with Bader's analysis of the density", "program": "our DFT code", "known_error": "In our tests on over 100 crystals, our DFT code's and VASP's mean charges of an element differed by 0.01 e in the median, and by about 0.3 e at most, in perchlorates, where our DFT code's match a calculation with all the electrons."}, "notes": ["A Bader charge is not an oxidation state: in a salt it's usually smaller, and in an alloy it also counts how the atoms share the space.", "Our own script averages the atoms' charges, and gives any maximum of the density on a bond between two like atoms of a non-metal or metalloid to those atoms.", "The values leave out spin–orbit coupling.", "The remaining notes are on the crystal's structure and ground state.", "The gap in r²SCAN is typically 20 to 30% too narrow, by our tests."], "caution": "The crystal's structure or ground state is in some doubt; see the notes after the results.", "structure": {"cell": {"a": 6.434, "b": 10.695, "c": 3.423}, "sites": [["Ba", "4g", 0.0623, 0.3229, 0], ["Hf", "2b", 0, 0, 0.5], ["O", "4g", 0.1966, 0.0477, 0], ["O", "4h", 0.1274, 0.8236, 0.5]], "relaxed_in": "r²SCAN", "starting_structure": "a guess, made by putting other elements into a known structure and scaling its cell"}, "values": {"mean_charges_e": {"Ba": 1.53, "Hf": 2.66, "O": -1.43}, "mean_basin_volumes_Å3": {"Ba": 23.1, "Hf": 10.7, "O": 15.2}}, "ground_state": {"method": "r²SCAN", "program": "our DFT code", "energy_above_hull_meV_per_atom": 143, "magnetic_order": "none"}, "notes_on_the_results": {"notes": ["The remaining notes are on the crystal's structure and ground state.", "The crystal lies 143 meV per atom above another structure of this formula, one from the Materials Project in space group I4/mmm."]}, "run_times": {"this_property": ["Our DFT code, r²SCAN single point with Bader charges (14 atoms, 162 k-points): 23 s on 4 vCPUs (AMD EPYC)."]}}